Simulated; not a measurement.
{"formula": "Mn5Ru", "space_group": "C2/m", "property": "Mössbauer parameters", "of": {"nucleus": "99Ru"}, "method": {"name": "r²SCAN", "program": "dft", "known_error": "In our tests its isomer shifts missed 11 measured ones by 0.06 mm/s on average, of a range of 1.9."}, "notes": ["The parameters are for atoms at rest. Velocities are for the γ ray of 89.4 keV. The coupling is eQVzz, for the excited level's tabulated quadrupole moment Q of +231 mb (Stone, IAEA, INDC(NDS)-0833, 2021).", "The hyperfine field rests on the calculated magnetic order, leaves out its orbital and dipolar parts, which can be as large, and isn't given as a value. In our tests on two oxides, with parallel spins, it was 0.9 and 2.9 times the measured one.", "The isomer shift is against Ru metal, from the density at the nucleus by a straight line that is fitted to the measured shifts of 11 sites. Four of those are complex ions, which we calculated in salts of our own choice. We haven't compared this nucleus's calculated couplings with measured ones.", "The gradients are those of the magnetic state, whose order, uneven filling of the orbitals or slight distortion can give a site a gradient or an asymmetry that the structure's symmetry forbids.", "The remaining notes are on the crystal's structure and ground state.", "r²SCAN can give a metal moments that are too large, or that the real one lacks, and can choose the wrong order.", "r²SCAN's large moments on Mn made several metals' volumes over 5% too large in our tests."], "caution": "The crystal's structure or ground state is in some doubt; see the notes after the results.", "values": {"sites": {"Ru": {"isomer_shift_mm_per_s": -0.15, "quadrupole_coupling_mm_per_s": 0.15, "Vzz_1e21_V_per_m2": 1.98, "asymmetry": 0.5, "Vzz_axis": "along b", "contact_hyperfine_field_T": null}}}, "structure": {"cell": {"a": 8.964, "b": 3.488, "c": 5.706, "beta": 108.51}, "sites": [["Mn", "2a", 0, 0, 0], ["Mn", "4i", 0.3273, 0, 0.6623], ["Mn", "4i", 0.3374, 0, 0.1696], ["Ru", "2c", 0, 0, 0.5]], "relaxed_in": "r²SCAN", "starting_structure": "a calculated one from the Alexandria database"}, "ground_state": {"method": "r²SCAN", "program": "dft", "energy_above_hull_meV_per_atom": 6, "magnetic_order": "antiferromagnetic"}, "notes_on_the_results": {"notes": ["At Ru the calculation gives a contact hyperfine field of size 35.5 T.", "By Löwdin's projections, Ru's d orbitals hold 7.68 electrons, and dxy + dx²−y² − (dxz + dyz)/2 − dz² is +0.03, with z along the axis of Vzz. These counts move charge from anions to cations, so they compare only between sites with like neighbours, and to about 0.03 electron. A positive imbalance makes Vzz more positive, but uneven p orbitals, which aren't counted, often outweigh it.", "The remaining notes are on the crystal's structure and ground state.", "The crystal's relaxation moved far from the starting structure.", "The crystal's relaxation began in space group Cm with 6 atoms in the primitive cell, and ended within 0.03 Å of the higher symmetry of space group C2/m."]}, "run_times": {"this_property": ["r²SCAN single point with electric field gradients, 2 runs (12 atoms, spin-polarised): 1.7 min (1,080 k-points) and 1.9 min (480 k-points) on 16 vCPUs (Intel Xeon).", "r²SCAN single point (12 atoms, 480 k-points, spin-polarised): 88 s on 16 vCPUs (Intel Xeon).", "Together these used 80 vCPU-minutes."]}}